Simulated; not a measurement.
{"formula": "TiCoIr2", "space_group": "P4/mmm", "property": "magnetic ordering temperature, exchange couplings and magnons", "method": {"name": "r²SCAN linear response, with a classical Monte Carlo", "program": "The DFT code and UppASD 6.0.2"}, "notes": ["The spins are turned slightly, with all the electrons free to relax, and the energy is mapped on E = −Σ J e·e over pairs of unit vectors, so a positive J favours parallel spins.", "The Curie–Weiss temperature is much rougher than an ordering temperature, and can have the wrong sign where couplings compete.", "A coupling's neighbours are the number of such pairs that an atom of its first site has, on average.", "The values leave out spin–orbit coupling.", "The remaining notes are on the crystal's structure and ground state.", "r²SCAN puts the magnetic metals Cr, Fe and Co too low in energy beside many of their compounds, so one that has been made can seem unstable, most of all where that element is among its competing phases.", "r²SCAN can give a metal moments that are too large, or that the real one lacks, and can choose the wrong order."], "caution": "Some of these results are doubtful; see the notes after them.", "structure": {"cell": {"a": 3.857, "c": 3.638}, "sites": [["Ti", "1a", 0, 0, 0], ["Co", "1c", 0.5, 0.5, 0], ["Ir", "2e", 0, 0.5, 0.5]], "relaxed_in": "r²SCAN", "starting_structure": "a calculated one from the Alexandria database"}, "values": {"neel_temperature_K": 380, "mean_field_temperature_K": 577, "curie_weiss_temperature_K": -336, "model_keeps_the_order": true, "magnon_bandwidth_meV": 352, "fastest_magnon_speed_km_per_s": 100, "mean_spins_with_what_they_induce_μB": {"Co": 1.33}, "chief_couplings": [{"pair": "Co–Co", "distance_Å": 3.64, "neighbours": 2, "spins": "parallel", "J_meV": 35.6}, {"pair": "Co–Co", "distance_Å": 3.86, "neighbours": 4, "spins": "opposed", "J_meV": -2.4}, {"pair": "Co–Co", "distance_Å": 5.3, "neighbours": 8, "spins": "opposed", "J_meV": -13.6}, {"pair": "Co–Co", "distance_Å": 5.45, "neighbours": 4, "spins": "parallel", "J_meV": -4.3}, {"pair": "Co–Co", "distance_Å": 6.56, "neighbours": 8, "spins": "parallel", "J_meV": -3.2}, {"pair": "Co–Co", "distance_Å": 7.71, "neighbours": 4, "spins": "parallel", "J_meV": 1.9}, {"pair": "Co–Co", "distance_Å": 8.23, "neighbours": 8, "spins": "opposed", "J_meV": 1.4}]}, "ground_state": {"method": "r²SCAN", "program": "dft", "energy_above_hull_meV_per_atom": 38, "magnetic_order": "antiferromagnetic"}, "notes_on_the_results": {"notes": ["In this calculation it is a metal.", "All of one atom's couplings add up to: Co +149 meV. In such a sum each counts as positive where it favours this order. The model fades them out between 12 and 24 Å, and each sum is of the faded ones, though the chief couplings are given whole. In the model, parallel spins lie 118 meV per spin above this order, with the structure held.", "In the model this order is stable against every small turn, so no spiral, canting or other order lies lower.", "Couplings that oppose this order cancel 39% of those that favour it. The Monte Carlo's figure is sensitive to errors in that share.", "The magnons are from linear spin-wave theory without anisotropy. The long waves' speed in the slowest direction couldn't be settled. The higher magnons would be broadened by the electrons' spin flips.", "The response is on a k-mesh of 1,024 points, with a smearing of 0.1 eV.", "A metal's distant couplings converge slowly. In our test on 142 metals of up to 16 atoms, by the force theorem, a k-mesh 1.5 times as fine, with the couplings faded out by 36 Å, changed the mean-field temperature by a median 1%. It changed those stiffnesses and magnon speeds that we would give as values by a median 3%, and one in ten by over 14%, and it reversed the order's stability against small turns in 9 of the metals."]}, "run_times": {"this_property": ["r²SCAN single point (8 atoms, 128 k-points, spin-polarised, light settings): 11 s on 4 vCPUs (AMD EPYC).", "r²SCAN single point with exchange couplings (8 atoms, 1,024 k-points, spin-polarised): 16 min on 4 vCPUs (Intel Xeon).", "UppASD, classical Heisenberg Monte Carlo temperature scan with the model's ground state and spin waves (2 spins and 1,052 couplings per cell, supercells of some thousands of spins): 4.2 min on 4 vCPUs (AMD EPYC).", "Together these used 80 vCPU-minutes."]}}